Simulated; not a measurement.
{"formula": "CuMgAs2O7", "space_group": "P2_1/c", "property": "relaxed structure and formation energy", "method": {"name": "r²SCAN", "program": "dft", "known_error": "On oxides and halides in our tests, it missed measured formation enthalpies by 0.07 eV per atom and volumes by 1% on average. Its competing phases and elements may have used any of our builds. Put on one zero, their energies agreed within 0.13 meV per atom in nine of ten, but about one magnetic run in fifty ended in another state."}, "notes": ["The hull is built from a list of measured and predicted phases of these elements, in the same method. Most of those were relaxed by a learned potential and then loosely by DFT, which in a few left the potential's cell as it was.", "In our tests the cohesive energies of 22 transition metals missed by 0.4 eV per atom on average, and a compound carries its elements' errors in proportion.", "A label such as As1 counts that element's sites, in the structure's order.", "The formation energy is relative to fcc Cu, hcp Mg, black As (not its usual form) and O₂ molecules.", "Our list of phases has no other structure of this formula, so none was compared.", "The relaxed crystal is itself among the listed phases, one from the Materials Project.", "r²SCAN can choose the wrong magnetic order, or give one to a crystal that really has none."], "caution": "Some of these results are doubtful; see the notes after them.", "values": {"formation_energy_eV_per_atom": -1.586, "energy_above_hull_meV_per_atom": 3, "cohesive_energy_eV_per_atom": 4.43, "band_gap_eV": 1.67, "gap_is_direct": false, "least_direct_gap_eV": 1.69, "density_g_per_cm3": 4.41, "volume_Å3_per_atom": 11.98, "magnetic_order": "antiferromagnetic", "kind_of_order_is_decided_in_this_method": true, "net_moment_μB_per_formula_unit": 0.0, "dimensions_of_bonding": 3, "is_polar": false, "nearest_neighbours_Å": {"As–O": 1.65, "Cu–O": 1.93, "Mg–O": 2.02}, "neighbours": {"Cu": "5 O (4 at 1.93 to 2.00 and 1 at 2.37 Å)", "Mg": "6 O at 2.02 to 2.24 Å", "As1 and As2": "4 O at 1.65 to 1.75 Å [AsO₄ tetrahedron, angles 99 to 114°]", "O1, O3 and O5": "1 As at 1.69 Å, 1 Cu at 1.93 to 2.00 Å and 1 Mg at 2.07 to 2.24 Å", "O2": "1 As at 1.65 Å, 1 Mg at 2.02 Å and 1 Cu at 2.37 Å", "O4": "2 As at 1.74 and 1.75 Å (134° apart)", "O6": "1 As at 1.65 Å and 1 Cu at 1.93 Å (As–O–Cu 154°)", "O7": "1 As at 1.67 Å and 2 Mg at 2.07 and 2.12 Å"}, "shortest_distances_of_other_pairs_Å": {"Cu–Mg": 3.15, "Mg–Mg": 3.38}, "lowest_mixture_of_other_formulas": [{"formula": "Cu3(AsO4)2", "space_group": "P-1", "share_of_atoms": 0.394, "formation_energy_eV_per_atom": -1.077, "structure_is_from": "the Materials Project"}, {"formula": "Mg2As2O7", "space_group": "C2/m", "share_of_atoms": 0.333, "formation_energy_eV_per_atom": -2.047, "structure_is_from": "the Materials Project"}, {"formula": "MgAs2O6", "space_group": "P-31m", "share_of_atoms": 0.273, "formation_energy_eV_per_atom": -1.771, "structure_is_by_analogy": true}], "energy_above_that_mixture_meV_per_atom": 3}, "structure": {"cell": {"a": 7.107, "b": 8.422, "c": 9.572, "beta": 113.09}, "sites": [["Cu", "4e", 0.2059, 0.0624, 0.3366], ["Mg", "4e", 0.2641, 0.0683, 0.891], ["As", "4e", 0.0375, 0.7239, 0.9675], ["As", "4e", 0.4534, 0.7329, 0.2661], ["O", "4e", 0.0083, 0.0772, 0.6613], ["O", "4e", 0.068, 0.6011, 0.401], ["O", "4e", 0.1334, 0.234, 0.4506], ["O", "4e", 0.2641, 0.652, 0.1036], ["O", "4e", 0.3478, 0.2436, 0.2885], ["O", "4e", 0.3922, 0.5906, 0.8106], ["O", "4e", 0.486, 0.5935, 0.397]], "relaxed_in": "r²SCAN", "before_relaxation": {"source": "a calculated one from the Materials Project", "space_group": "P2_1/c", "cell": {"a": 7.21, "b": 8.497, "c": 9.776, "beta": 112.35}, "sites": [["Cu", "4e", 0.2016, 0.0583, 0.3307], ["Mg", "4e", 0.2675, 0.0734, 0.8987], ["As", "4e", 0.0349, 0.7221, 0.9645], ["As", "4e", 0.4392, 0.726, 0.254], ["O", "4e", 0.012, 0.0829, 0.6723], ["O", "4e", 0.0702, 0.5978, 0.4063], ["O", "4e", 0.1414, 0.2256, 0.4561], ["O", "4e", 0.2566, 0.635, 0.0947], ["O", "4e", 0.3566, 0.2367, 0.297], ["O", "4e", 0.3637, 0.5892, 0.771], ["O", "4e", 0.4715, 0.5992, 0.3957]]}}, "notes_on_the_results": {"notes": ["DFT reaches this structure both by itself and after a learned potential has taken the relaxation's first steps. No distortion of lower symmetry was looked for, except any that an order of spins or orbitals brings, so the crystal may be unstable against one.", "Through its 5 O, Cu shares edges with 2 Mg, and corners with 5 As. Through its 6 O, Mg shares edges with 2 Cu and 1 Mg, and corners with 6 As. Through its 4 O, As1 shares corners with 3 Cu, 3 Mg and 1 As (As–O–As 134°). Through its 4 O, As2 shares corners with 2 Cu, 3 Mg and 1 As (As–O–As 134°).", "The band gap is indirect, from the zone-boundary point k = (0.5, 0, 0) to the zone-boundary point k = (0.5, 0.5, 0). The least direct gap lies at a point near k = (0.5, 0.4, 0). Here k is in the reciprocal axes of the conventional cell.", "Without a U, the gap in r²SCAN of a compound with moments on an open d shell can be several times too narrow."]}, "run_times": {"relaxation_and_ground_state": ["The learned potential PET-MAD, first guess at the structure, which DFT may not use (44 atoms): 23 s on 4 vCPUs (Intel Xeon).", "r²SCAN single point, 20 runs: from 10 s (44 atoms, 24 k-points, light settings) to 78 s (44 atoms, 72 k-points, spin-polarised) on 16 vCPUs (AMD EPYC), summing to 8.7 min.", "r²SCAN relaxation, 2 runs (44 atoms, spin-polarised): 26 s (12 k-points, 7 steps) and 54 s (24 k-points, 6 steps) on 16 vCPUs (AMD EPYC).", "r²SCAN single point with band energies, 3 runs (44 atoms, 72 k-points, spin-polarised): from 84 s (bands at 21 k-points) to 3.6 min (bands at 88 k-points) on 16 vCPUs (AMD EPYC), summing to 7.0 min.", "Together these used 4.6 vCPU-hours."]}}